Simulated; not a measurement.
{"formula": "Ba3MnMo2O9", "space_group": "C2", "property": "band gap and magnetic moments under pressure", "method": {"name": "r²SCAN+U (U = 1.7 eV on Mn and 2.7 eV on Mo), from cells of slightly less and more volume with the shape and atoms relaxed, at 0 K", "program": "dft", "known_error": "In our tests of r²SCAN on nine mostly stiff crystals without moments, the gap's dE/d ln V was on average 1.0 eV from the measured one and its dE/dP 7 meV per GPa, though a soft crystal's error per GPa can be many times that, and those tests say nothing of a magnet's slopes."}, "notes": ["The remaining notes are on the crystal's structure and ground state.", "The gap in r²SCAN+U may be too narrow, but a U on Mo or W can also open a gap in a crystal that is really a metal.", "r²SCAN+U can choose the wrong magnetic order, or give one to a crystal that really has none.", "With a U, an order of the d orbitals can distort a crystal far more than it really does."], "caution": "Some of these results are doubtful; see the notes after them.", "structure": {"cell": {"a": 10.108, "b": 5.763, "c": 7.114, "beta": 90.73}, "sites": [["Ba", "2a", 0, 0, 0], ["Ba", "4c", 0.1666, 0.495, 0.3365], ["Mn", "2b", 0, 0.9997, 0.5], ["Mo", "4c", 0.1658, 0.4944, 0.8281], ["O", "2a", 0, 0.4992, 0], ["O", "4c", 0.0872, 0.2558, 0.6772], ["O", "4c", 0.0896, 0.7346, 0.6865], ["O", "4c", 0.1745, 0.9911, 0.3248], ["O", "4c", 0.2466, 0.2756, 0.0021]], "relaxed_in": "r²SCAN+U (U = 1.7 eV on Mn and 2.7 eV on Mo)", "starting_structure": "a calculated one from the Open Quantum Materials Database"}, "values": {"gap_slope_with_pressure_meV_per_GPa": null, "gap_slope_with_log_volume_eV": null, "least_direct_gap_slope_with_log_volume_eV": null, "log_moment_slope_with_log_volume": 0.31, "hydrostatic_bulk_modulus_GPa": 132}, "ground_state": {"method": "r²SCAN+U", "program": "dft", "energy_above_hull_meV_per_atom": 11, "band_gap_eV": 0.58, "magnetic_order": "ferrimagnetic", "kind_of_order_is_decided_in_this_method": false}, "notes_on_the_results": {"notes": ["With 2% less and more volume (steps of 0.02 in ln V), and the shape and atoms relaxed, in the same magnetic order, the pressure changes by +2.80 and −2.48 GPa, which is a bulk modulus of 132 GPa. Each 1% of volume changes a by 0.33%, b by 0.33% and c by 0.34%, and the angles too.", "The r²SCAN+U gap changes by −96 meV when squeezed and by +107 meV when stretched. Those make no single slope. The squeezed side alone gives a dE/d ln V of 4.82 eV and the stretched side 5.34, and neither counts as a result.", "The least direct gap changes by −91 meV when squeezed and by +106 meV when stretched. Those make no single slope. The squeezed side alone gives a dE/d ln V of 4.53 eV and the stretched side 5.28, and neither counts as a result.", "The integral of the spin density's size, which is 0.46 μB per atom, changes by −0.64% when squeezed and by +0.59% when stretched, so d ln m/d ln V is 0.31. The net moment doesn't change.", "The remaining notes are on the crystal's structure and ground state.", "The crystal's relaxation began in space group P-3m1 with 15 atoms in the primitive cell, and didn't keep that symmetry.", "The magnetic order is undecided, since the lowest states are too close to rank with confidence.", "The gap depends on the order: in r²SCAN+U and on the same k-points, another state, with opposed spins and no net moment, has a gap that is 0.43 eV wider."]}, "run_times": {"this_property": ["r²SCAN+U relaxation in a fixed cell, 7 runs (15 atoms, 240 k-points, spin-polarised): from 70 s (5 steps) to 2.0 min (6 steps) on 16 vCPUs, summing to 11 min.", "r²SCAN+U single point with band energies, 3 runs (15 atoms, 240 k-points, spin-polarised): from 30 s (bands at 62 k-points) to 42 s (bands at 61 k-points) on 16 vCPUs (AMD EPYC), summing to 1.8 min.", "Together these used 3.5 vCPU-hours."]}}